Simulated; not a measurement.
{"formula": "Sr3Ga3Al2", "space_group": "Cmcm", "property": "plasma frequency and Fermi velocity", "method": {"name": "r²SCAN", "program": "The DFT code and BoltzTraP2 26.3.1", "known_error": "In our tests on 28 metals, its plasma frequencies missed the measured ones by 13% in the median and were mostly too high, most of all in the magnets Fe and FeSn, at 1.7 and 2.6 times the measured."}, "notes": ["BoltzTraP2 interpolated the bands from 96 irreducible k-points. The sums over the Fermi surface are at 300 K, without spin–orbit coupling. The plasma frequency is Drude's, unscreened. All electrons are taken to have one mean free path λ, which isn't calculated. Correlations that make electrons heavier are left out."], "structure": {"cell": {"a": 4.648, "b": 11.392, "c": 15.54}, "sites": [["Sr", "4c", 0, 0.1227, 0.25], ["Sr", "8f", 0, 0.4128, 0.1093], ["Ga", "4c", 0, 0.8213, 0.25], ["Ga", "8f", 0, 0.1166, 0.0331], ["Al", "8f", 0, 0.2896, 0.593]], "relaxed_in": "r²SCAN", "starting_structure": "a calculated one from the Alexandria database"}, "values": {"plasma_frequency_eV": 2.45, "rms_fermi_velocity_1e5_m_per_s": 4.45, "resistivity_times_mean_free_path_1e-16_ohm_m2": 37.8, "lowest_plasma_frequency_eV": 1.6, "highest_plasma_frequency_eV": 3.23, "resistivity_times_mean_free_path_along_best_axis_1e-16_ohm_m2": 22.1, "resistivity_times_mean_free_path_along_worst_axis_1e-16_ohm_m2": 79.2}, "ground_state": {"method": "r²SCAN", "program": "dft", "energy_above_hull_meV_per_atom": 16, "magnetic_order": "none"}, "notes_on_the_results": {"notes": ["The plasma frequency is 3.23 eV along a, 2.24 along c and 1.60 along b, with a root mean square of 2.45. On their own k-mesh, these sums have 0.30 states per eV and atom at the Fermi level.", "The resistivity times λ is 22.1 × 10⁻¹⁶ Ω m² along a, 46.5 along c and 79.2 along b, with a harmonic mean of 37.8."]}, "run_times": {"this_property": ["r²SCAN single point with band energies, 3 runs (16 atoms, 120 k-points): from 14 s (bands at 42 k-points) to 32 s (bands at 320 k-points) on 16 vCPUs (AMD EPYC), summing to 63 s.", "BoltzTraP2, band interpolation and Boltzmann transport, 2 runs (16 atoms, 9 bands): 4 s (42 irreducible k-points) and 4 s (96 irreducible k-points) on 4 vCPUs (AMD EPYC).", "Together these used 17 vCPU-minutes."]}}